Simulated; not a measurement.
{"formula": "Cs2CoPdO4", "space_group": "C2/m", "property": "magnetic ordering temperature, exchange couplings and magnons", "method": {"name": "r²SCAN+U+rVV10 (U = 2.3 eV on Co) fit to collinear orders' energies, with a classical Monte Carlo", "program": "The DFT code and UppASD 6.0.2", "known_error": "On oxides and fluorides with a U it was mostly too low, and came within a quarter of the measured ordering temperature for 7 of 9 in our first test but only 1 of 11 in a second, where it gave 0.1 to 2 times the measured one, and it was far too high for a ferromagnetic iodide."}, "notes": ["These values belong to the calculated collinear order, which may well not be the real one, and another order would have others.", "The couplings are from the energies of collinear orders, with the relaxed crystal held. 14 runs were made, in cells of up to 64 atoms. The k-meshes have 16 to 36 points.", "The Curie–Weiss temperature is much rougher than an ordering temperature, and can have the wrong sign where couplings compete.", "A coupling's neighbours are the number of such pairs that an atom of its first site has, on average.", "With the same couplings, quantum spins S would have mean-field and Curie–Weiss temperatures (S + 1)/S times as large as these classical ones.", "With a U the couplings and magnons may still be too strong. Classical spins order too low, which can hide that in the temperature.", "The remaining notes are on the crystal's structure and ground state.", "In our tests on oxides, the gap in r²SCAN with a U missed measured ones by 0.5 eV on average, and was about as often too wide as too narrow.", "r²SCAN+U+rVV10 can choose the wrong magnetic order, or give one to a crystal that really has none.", "With a U, an order of the d orbitals can distort a crystal far more than it really does."], "caution": "Some of these results are doubtful; see the notes after them.", "values": {"neel_temperature_K": null, "mean_field_temperature_K": 88, "curie_weiss_temperature_K": -91, "model_keeps_the_order": null, "magnon_bandwidth_meV": null, "mean_spins_with_what_they_induce_μB": {"Co": 3.0}, "chief_couplings": [{"pair": "Co–Co", "distance_Å": 4.98, "neighbours": 2, "spins": "opposed", "J_meV": -0.2}, {"pair": "Co–Co", "distance_Å": 5.7, "neighbours": 2, "spins": "opposed", "J_meV": -11.3}, {"pair": "Co–Co", "distance_Å": 7.27, "neighbours": 2, "spins": "opposed", "J_meV": -0.05}, {"pair": "Co–Co", "distance_Å": 7.32, "neighbours": 2, "spins": "parallel", "J_meV": -0.06}, {"pair": "Co–Co", "distance_Å": 7.47, "neighbours": 2, "spins": "parallel", "J_meV": -0.18}]}, "structure": {"cell": {"a": 7.475, "b": 12.473, "c": 4.978, "beta": 130.33}, "sites": [["Cs", "4g", 0, 0.3131, 0], ["Co", "2a", 0, 0, 0], ["Pd", "2d", 0, 0.5, 0.5], ["O", "8j", 0.2262, 0.0994, 0.2408]], "relaxed_in": "r²SCAN+U+rVV10 (U = 2.3 eV on Co)", "starting_structure": "a calculated one from the Alexandria database"}, "ground_state": {"method": "r²SCAN+U+rVV10", "program": "dft", "energy_above_hull_meV_per_atom": 93, "magnetic_order": "antiferromagnetic"}, "notes_on_the_results": {"notes": ["They are fitted to E = −Σ J e·e over pairs of unit vectors, so a positive J favours parallel spins. There are 7 couplings, out to 7.5 Å, which take in those of longer bonds. Of the couplings, 2 are too small to tell from none, and taken as none. The fit misses the energies by 0.07 meV per spin, where those energies span 23 meV per spin.", "All of one atom's couplings add up to: Co +22.6 meV. In such a sum each counts as positive where it favours this order. In the model, parallel spins lie 23 meV per spin above this order, with the structure held.", "Cooled in UppASD, the model ends in another collinear order, 0.02 meV per spin below this order. That gain is 0.2% of the cooled state's energy. In that state the Co–Co pairs at 7.27 Å that are opposed in this order have a mean cosine of +1.00, and the Co–Co pairs at 7.32 Å that are parallel in this order have a mean cosine of −1.00. The gain is under twice what the fit misses its own energies by, so it doesn't show which state is really lower.", "In a classical Monte Carlo (UppASD) the cooled state orders at 6.6 K, against 88 K in mean field. Since that state isn't the collinear order that was calculated, only the mean-field figure, which is nearly the same for both, is given as a value. Its couplings of over a twentieth of the strongest join the spins only into chains. The Monte Carlo's figure then rests on what little holds the order together, and on the shape of the sample that was simulated, so it isn't given as a value. Whether and where the real crystal orders would also depend on quantum fluctuations and on the anisotropy, which is left out.", "The remaining notes are on the crystal's structure and ground state.", "The crystal's relaxation began in space group Fddd with 16 atoms in the primitive cell, and didn't keep that symmetry."]}, "run_times": {"this_property": ["r²SCAN+U+rVV10 single point, 14 runs (spin-polarised): from 36 s (32 atoms, 36 k-points) to 2.7 min (64 atoms, 18 k-points) on 16 vCPUs, summing to 20 min.", "UppASD, classical Heisenberg Monte Carlo temperature scan with the model's ground state (4 spins and 20 couplings per cell, supercells of some thousands of spins): 26 s on 16 vCPUs (Intel Xeon).", "Together these used 5.5 vCPU-hours."]}}